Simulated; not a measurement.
{"formula": "YHfCu", "space_group": "I4/mmm", "property": "electric field gradients and quadrupole couplings", "method": {"name": "r²SCAN", "program": "dft", "known_error": "In our tests on 74 crystals, 83 quadrupole couplings of various elements lay typically 10% from the measured ones, and within 25% four times in five, though small ones can be far off."}, "notes": ["The gradients are for atoms at rest. Vzz is the tensor's principal value of largest size. A coupling is the size of eQVzz/h, for the isotope's tabulated quadrupole moment Q (Stone, IAEA, INDC(NDS)-0833, 2021).", "Spin–orbit coupling is left out, which can move the gradients at and beside Hf. In our tests it moved some heavy elements' by next to nothing, and Bi's in Bi₂Se₃ by over half."], "caution": "Some of these results are doubtful; see the notes after them.", "structure": {"cell": {"a": 4.445, "c": 13.475}, "sites": [["Y", "4e", 0, 0, 0.1859], ["Hf", "4c", 0, 0.5, 0], ["Cu", "4e", 0, 0, 0.388]], "relaxed_in": "r²SCAN", "starting_structure": "a calculated one from the Alexandria database"}, "values": {"sites": {"Y": {"Vzz_1e21_V_per_m2": 1.24, "asymmetry": 0.0}, "Hf": {"Vzz_1e21_V_per_m2": -28.8, "asymmetry": 0.57, "isotope": "177Hf", "quadrupole_coupling_size_MHz": 2346, "highest_NQR_line_MHz": 486}, "Cu": {"Vzz_1e21_V_per_m2": 4.35, "asymmetry": 0.0, "Vzz_axis": "along c (towards a neighbouring Y)", "isotope": "63Cu", "quadrupole_coupling_size_MHz": 23.1, "highest_NQR_line_MHz": 11.6}}}, "ground_state": {"method": "r²SCAN", "program": "dft", "energy_above_hull_meV_per_atom": 67, "magnetic_order": "none"}, "notes_on_the_results": {"notes": ["By Löwdin's projections, Cu's d orbitals hold 9.61 electrons, and dxy + dx²−y² − (dxz + dyz)/2 − dz² is +0.01, with z along the axis of Vzz. These counts move charge from anions to cations, so they compare only between sites with like neighbours, and to about 0.03 electron. A positive imbalance makes Vzz more positive, but uneven p orbitals, which aren't counted, often outweigh it.", "At Y and Hf, a coarser mesh of k-points may change the gradient by up to a quarter, or by 0.04 × 10²¹ V/m² where it is small."]}, "run_times": {"this_property": ["r²SCAN single point with electric field gradients (6 atoms, 3,087 k-points): 18 s on 16 vCPUs (Intel Xeon).", "r²SCAN single point with electric field gradients (6 atoms, 1,600 k-points): 30 s on 4 vCPUs (Intel Xeon).", "r²SCAN single point (6 atoms, 800 k-points): 18 s on 4 vCPUs (Intel Xeon).", "Together these used 8.0 vCPU-minutes."]}}